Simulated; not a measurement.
{"material": "ScGa on AlGaAs₂(110)", "family": "metallic compounds on III–V and II–VI semiconductors", "design": {"semiconductor": "AlGaAs2", "face": "(110)", "contact": "ScGa"}, "name": "ScGa on AlGaAs₂(110)", "semiconductor": "AlGaAs2", "semiconductor_face": "(110)", "contact": "ScGa", "contact_structure": "relaxed from COD 2310243", "contact_space_group": "Cmcm", "spin": "none, so any magnetic order is left out", "terminating_element": null, "segregated_element": null, "method": "Periodic cells of alternating semiconductor and contact, each with two interfaces and its own orientation of the contact, which takes the strain. The learned potential PET-MAD chose each cell's endings and arrangement. Our DFT code then relaxed all but the semiconductor's middle in r²SCAN (PAW, 480 eV). A barrier joins r²SCAN's Fermi level to the bulk's HSE06 band edges through the electrostatic potential in that middle, with spin–orbit coupling in the valence edge. It and the interface energy are means of the cell's two interfaces. The interface energy is against the bulk semiconductor and the strained contact, whose strain energy is the learned potential's, at the chemical potentials given, which are in the middle of any range that is left free, and against the pure element for any added atoms. That with no reservoir has each cell at the potentials that favour it least, of those that the two crystals allow with the difference between the two mixed elements held as given. A relaxation has settled once its forces are under 0.12 eV/Å and the next step promises under 0.03 eV, or once they are under 0.35 eV/Å and two steps have gained under 0.03 eV.", "check_against_measurements": {"summary": "This method failed its comparison with measurements on such contacts. Against 47 published barriers of cleanly laid contacts on III–V crystals, nearly all pure metals and two on an antimony-covered face, it was 0.30 eV off (root mean square), and 0.19 eV too low on average. The difference between two contacts on one crystal was 0.22 eV off, which is worse than the 0.17 eV of predicting none, though the difference between two semiconductors under one metal did beat that. These compounds, the ordered alloys and interface energies are unchecked. So these values are this method's, and aren't known to be a real contact's.", "properties": {}}, "notes": ["arsenic's chemical potential is against its layers as r²SCAN relaxed them, which lie much further apart than in grey arsenic", "every interface is clean and at 0 K; the search lets the outer 3 to 4 Å of each crystal mix, which for a reactive metal can take up most or all of the contact, as that may be only 11 Å thick", "the search is short and can miss the lowest arrangement, and the barriers have no image lowering or band bending", "the k-mesh is shifted to leave out the zone's centre, so states at a band's very edge aren't sampled; a negative barrier means that the Fermi level lies in the band, and its size is rough", "VASP supplied the band edges' small steps from the k-mesh to the true extrema, and the spin–orbit shift", "the two mixed elements' chemical potentials differ as the energies of formation of AlAs and GaAs do, or as nearly as the contact allows", "AlGaAs₂ is an ordered crystal, which stands for the alloy with equal parts", "a parent compound's calculated gap is 0.2 to 0.4 eV too narrow, so this crystal's is probably narrower than the real alloy's"], "caution": "Some of these results are doubtful; see the notes after them.", "electron_barrier_eV": 0.64, "hole_barrier_eV": 1.1, "hse06_band_gap_eV": 1.74, "interface_energy_J_per_m2": 0.01, "interface_energy_with_no_reservoir_J_per_m2": 0.45, "values_are": "means over the cells", "cells_without_a_result": 0, "barrier_standard_error_eV": 0.07, "barrier_standard_error_is": "from the 0.14 eV by which such a contact's cells usually scatter", "chemical_potentials_against_the_elements_eV": {"Al": -0.79, "Ga": -0.45, "As": -0.45, "Sc": -0.96}, "cells": [{"contact_face": "(110)", "contact_strains_percent": [3.8, 3.5], "area_angstrom2": 45.5, "formula": "Al12As28Ga26Sc17", "electron_barrier_eV": 0.63, "hole_barrier_eV": 1.11, "interface_energy_J_per_m2": -0.21, "depth_of_the_deepest_atom_whose_bonding_differs_from_the_bulks_angstrom": 4.0, "k_mesh": [4, 4, 1], "largest_force_eV_per_angstrom": 0.039, "relaxation_settled": true, "thickest_mixed_layer_angstrom": 1.7, "contact_atoms": 29, "contact_atoms_over_3.6_angstrom_from_the_semiconductors": 18, "structure_from_the_learned_potential": {"lattice_angstrom": [[4.015, 5.667, 0.0], [-4.015, 5.667, 0.0], [-1.762, 2.926, 40.149]], "species": ["Ga", "Ga", "Ga", "Ga", "Sc", "Sc", "Sc", "Sc", "As", "As", "As", "Sc", "As", "Ga", "Ga", "Al", "Al", "As", "As", "Ga", "As", "Ga", "As", "Al", "Al", "As", "As", "Ga", "As", "Ga", "As", "Al", "Al", "As", "As", "Ga", "As", "Ga", "As", "Al", "Al", "As", "As", "Ga", "As", "Ga", "As", "As", "As", "Al", "Al", "Ga", "Ga", "As", "As", "Al", "Al", "As", "As", "As", "As", "Ga", "Ga", "Sc", "Sc", "Sc", "Sc", "Ga", "Ga", "Ga", "Ga", "Sc", "Sc", "Sc", "Sc", "Ga", "Ga", "Ga", "Ga", "Sc", "Sc", "Sc", "Sc"], "cartesian_positions_angstrom": [[-0.26, 3.06, -15.424], [-0.263, 8.717, -15.399], [1.751, 7.278, -14.642], [-2.266, 7.271, -14.634], [1.76, 4.478, -13.946], [-2.297, 4.475, -13.889], [-0.278, 1.775, -12.567], [-0.183, 7.294, -12.453], [-0.317, 4.549, -12.192], [-0.265, 10.154, -12.111], [-2.18, 7.375, -10.485], [1.562, 4.412, -10.495], [1.964, 7.228, -10.264], [-3.936, 5.777, -10.013], [-0.134, 6.517, -9.011], [2.055, 8.486, -8.114], [-1.763, 8.308, -8.105], [0.073, 9.992, -8.06], [0.116, 4.189, -8.059], [4.015, 5.667, -6.022], [-2.007, 7.089, -6.022], [0.0, 5.667, -6.022], [2.007, 7.089, -6.022], [2.007, 2.833, -4.015], [2.007, 8.5, -4.015], [0.0, 9.911, -4.015], [0.0, 4.245, -4.015], [4.015, 5.667, -2.007], [-2.007, 7.089, -2.007], [0.0, 5.667, -2.007], [2.007, 7.089, -2.007], [-2.007, 8.5, 0.0], [2.007, 8.5, 0.0], [0.0, 9.911, 0.0], [0.0, 4.245, 0.0], [4.015, 5.667, 2.007], [-2.007, 7.089, 2.007], [0.0, 5.667, 2.007], [2.007, 7.089, 2.007], [-2.007, 8.5, 4.015], [2.007, 8.5, 4.015], [0.0, 9.911, 4.015], [0.0, 4.245, 4.015], [4.015, 5.667, 6.022], [-2.007, 7.089, 6.022], [0.0, 5.667, 6.022], [2.007, 7.089, 6.022], [-0.003, 4.236, 8.042], [-0.003, 9.903, 8.042], [2.004, 8.496, 8.02], [-2.011, 8.496, 8.02], [-0.005, 11.339, 10.032], [-0.005, 5.672, 10.032], [-2.011, 7.083, 10.037], [2.003, 7.083, 10.037], [-2.014, 8.504, 12.019], [2.001, 8.504, 12.019], [-0.007, 4.26, 12.088], [-0.007, 9.926, 12.087], [-2.021, 7.152, 14.079], [1.994, 7.152, 14.079], [-0.012, 5.476, 14.28], [-0.012, 11.143, 14.28], [-0.011, 8.552, 15.486], [-0.011, 2.886, 15.486], [1.994, 5.789, 16.479], [-2.02, 5.789, 16.479], [1.995, 8.755, 17.536], [-2.021, 8.755, 17.536], [-0.013, 1.485, 17.991], [-0.013, 7.152, 17.991], [-0.013, 10.059, 19.11], [-0.013, 4.392, 19.111], [-2.019, 7.312, 20.117], [1.992, 7.312, 20.118], [-2.023, 4.535, 21.162], [1.994, 4.533, 21.159], [-0.015, 2.971, 21.725], [-0.014, 8.637, 21.735], [-0.021, 11.528, 22.75], [-0.009, 5.866, 22.747], [1.978, 3.17, 23.798], [-2.008, 3.163, 23.796]]}, "structure_relaxed_in_r2scan": {"lattice_angstrom": [[4.015, 5.667, 0.0], [-4.015, 5.667, 0.0], [-1.786, 2.982, 40.148]], "species": ["Ga", "Ga", "Ga", "Ga", "Sc", "Sc", "Sc", "Sc", "As", "As", "As", "Sc", "As", "Ga", "Ga", "Al", "Al", "As", "As", "Ga", "As", "Ga", "As", "Al", "Al", "As", "As", "Ga", "As", "Ga", "As", "Al", "Al", "As", "As", "Ga", "As", "Ga", "As", "Al", "Al", "As", "As", "Ga", "As", "Ga", "As", "As", "As", "Al", "Al", "Ga", "Ga", "As", "As", "Al", "Al", "As", "As", "As", "As", "Ga", "Ga", "Sc", "Sc", "Sc", "Sc", "Ga", "Ga", "Ga", "Ga", "Sc", "Sc", "Sc", "Sc", "Ga", "Ga", "Ga", "Ga", "Sc", "Sc", "Sc", "Sc"], "cartesian_positions_angstrom": [[-0.237, 3.029, -15.427], [-0.239, 8.686, -15.387], [1.777, 7.282, -14.627], [-2.24, 7.262, -14.607], [1.783, 4.481, -13.954], [-2.274, 4.476, -13.89], [-0.25, 1.782, -12.563], [-0.177, 7.31, -12.438], [-0.282, 4.552, -12.196], [-0.23, 10.167, -12.106], [-2.186, 7.414, -10.486], [1.61, 4.444, -10.485], [1.97, 7.243, -10.266], [-3.929, 5.815, -9.995], [-0.134, 6.522, -9.02], [2.042, 8.488, -8.118], [-1.782, 8.305, -8.108], [0.061, 9.99, -8.071], [0.109, 4.184, -8.036], [4.015, 5.667, -6.022], [-2.007, 7.089, -6.022], [0.0, 5.667, -6.022], [2.007, 7.089, -6.022], [2.007, 2.833, -4.015], [2.007, 8.5, -4.015], [0.0, 9.911, -4.015], [0.0, 4.245, -4.015], [4.015, 5.667, -2.007], [-2.007, 7.089, -2.007], [0.0, 5.667, -2.007], [2.007, 7.089, -2.007], [-2.007, 8.5, 0.0], [2.007, 8.5, 0.0], [0.0, 9.911, 0.0], [0.0, 4.245, 0.0], [4.015, 5.667, 2.007], [-2.007, 7.089, 2.007], [0.0, 5.667, 2.007], [2.007, 7.089, 2.007], [-2.007, 8.5, 4.015], [2.007, 8.5, 4.015], [0.0, 9.911, 4.015], [0.0, 4.245, 4.015], [4.015, 5.667, 6.022], [-2.007, 7.089, 6.022], [0.0, 5.667, 6.022], [2.007, 7.089, 6.022], [-0.004, 4.247, 8.031], [-0.004, 9.913, 8.031], [2.003, 8.498, 8.03], [-2.012, 8.498, 8.03], [-0.008, 11.333, 10.039], [-0.008, 5.666, 10.04], [-2.015, 7.085, 10.032], [2.0, 7.085, 10.032], [-2.018, 8.515, 12.025], [1.997, 8.515, 12.026], [-0.01, 4.272, 12.071], [-0.011, 9.938, 12.07], [-2.021, 7.145, 14.068], [1.995, 7.143, 14.068], [-0.015, 5.467, 14.294], [-0.012, 11.133, 14.293], [-0.014, 8.539, 15.481], [-0.014, 2.869, 15.476], [1.994, 5.785, 16.465], [-2.022, 5.785, 16.466], [1.993, 8.75, 17.534], [-2.022, 8.75, 17.534], [-0.014, 1.47, 17.981], [-0.016, 7.135, 17.98], [-0.014, 10.058, 19.109], [-0.016, 4.388, 19.109], [-2.021, 7.306, 20.078], [1.992, 7.308, 20.078], [-2.026, 4.52, 21.14], [1.997, 4.524, 21.14], [-0.015, 2.989, 21.744], [-0.014, 8.647, 21.751], [-0.019, 11.525, 22.763], [-0.012, 5.853, 22.765], [1.983, 3.212, 23.787], [-2.013, 3.205, 23.79]]}}, {"contact_face": "(010)", "contact_strains_percent": [-0.8, -2.3], "area_angstrom2": 91.0, "formula": "Al28As60Ga67Sc42", "electron_barrier_eV": 0.57, "hole_barrier_eV": 1.17, "interface_energy_J_per_m2": 0.11, "k_mesh": [4, 2, 1], "largest_force_eV_per_angstrom": 0.062, "relaxation_settled": true, "thickest_mixed_layer_angstrom": 0.7, "contact_atoms": 78, "contact_atoms_over_3.6_angstrom_from_the_semiconductors": 54, "structure_from_the_learned_potential": {"lattice_angstrom": [[8.029, 0.0, 0.0], [0.0, 11.333, 0.0], [3.97, 3.998, 46.65]], "species": ["Sc", "Sc", "Sc", "Sc", "Sc", "Sc", "Ga", "Ga", "Ga", "Ga", "Ga", "Ga", "Ga", "Ga", "Ga", "Ga", "Ga", "Ga", "Sc", "Sc", "Sc", "Sc", "Sc", "Sc", "Ga", "Ga", "Ga", "Ga", "Sc", "Sc", "As", "As", "As", "As", "As", "As", "Al", "Al", "As", "As", "Al", "Al", "As", "As", "Ga", "Ga", "As", "As", "Ga", "Ga", "Al", "Al", "Al", "Al", "As", "As", "As", "As", "Ga", "As", "Ga", "As", "Ga", "As", "Ga", "As", "Al", "Al", "Al", "Al", "As", "As", "As", "As", "Ga", "As", "Ga", "As", "Ga", "As", "Ga", "As", "Al", "Al", "Al", "Al", "As", "As", "As", "As", "Ga", "As", "Ga", "As", "Ga", "As", "Ga", "As", "Al", "Al", "Al", "Al", "As", "As", "As", "As", "Ga", "As", "Ga", "As", "Ga", "As", "Ga", "As", "As", "As", "As", "As", "Al", "Al", "Al", "Al", "Ga", "Ga", "Ga", "Ga", "As", "As", "As", "As", "Al", "Al", "Al", "As", "As", "Al", "As", "As", "Ga", "As", "As", "As", "As", "Sc", "Sc", "Sc", "Sc", "Ga", "Ga", "Sc", "Sc", "Sc", "Sc", "Sc", "Sc", "Ga", "Ga", "Ga", "Ga", "Ga", "Ga", "Ga", "Ga", "Ga", "Ga", "Ga", "Ga", "Sc", "Sc", "Sc", "Sc", "Sc", "Sc", "Sc", "Sc", "Sc", "Sc", "Sc", "Sc", "Ga", "Ga", "Ga", "Ga", "Ga", "Ga", "Ga", "Ga", "Ga", "Ga", "Ga", "Ga", "Sc", "Sc", "Sc", "Sc", "Sc", "Sc"], "cartesian_positions_angstrom": [[6.037, 1.188, -19.458], [2.022, 1.188, -19.459], [6.037, 8.736, -19.447], [2.023, 8.736, -19.447], [6.038, 5.015, -19.365], [2.023, 5.015, -19.365], [8.046, 10.596, -18.921], [4.031, 10.596, -18.921], [8.047, 3.131, -18.886], [4.032, 3.131, -18.886], [4.031, 6.877, -18.793], [8.046, 6.877, -18.793], [8.042, 1.189, -17.399], [4.027, 1.188, -17.399], [8.042, 8.79, -17.196], [4.028, 8.79, -17.196], [4.025, 4.958, -17.111], [8.04, 4.958, -17.111], [6.035, 2.987, -16.62], [2.02, 2.987, -16.62], [6.036, 6.928, -16.59], [2.021, 6.928, -16.59], [2.021, 10.723, -16.597], [6.035, 10.723, -16.597], [8.045, 0.499, -14.805], [4.03, 0.499, -14.804], [4.022, 5.435, -14.457], [8.036, 5.435, -14.457], [4.028, 8.869, -14.417], [0.014, 8.869, -14.417], [6.037, 1.835, -14.243], [2.023, 1.835, -14.243], [2.018, 7.123, -13.9], [6.033, 7.123, -13.899], [8.036, 4.279, -12.179], [4.021, 4.279, -12.179], [2.014, 2.865, -12.066], [6.029, 2.865, -12.066], [4.022, 9.985, -12.057], [0.008, 9.985, -12.057], [6.03, 8.547, -11.832], [2.015, 8.547, -11.832], [2.013, 1.447, -10.064], [6.028, 1.447, -10.064], [8.035, 5.642, -10.092], [4.02, 5.642, -10.092], [2.014, 7.034, -9.964], [6.028, 7.034, -9.964], [8.035, 11.365, -10.018], [4.02, 11.365, -10.018], [2.009, 2.834, -8.027], [6.024, 2.834, -8.027], [2.008, 8.504, -8.004], [6.023, 8.504, -8.004], [8.031, 4.235, -8.06], [4.016, 4.235, -8.06], [8.03, 9.914, -8.038], [4.016, 9.914, -8.038], [8.029, 0.0, -6.022], [6.022, 7.089, -6.022], [8.029, 5.667, -6.022], [6.022, 1.422, -6.022], [4.015, 0.0, -6.022], [2.007, 7.089, -6.022], [4.015, 5.667, -6.022], [2.007, 1.422, -6.022], [6.022, 8.5, -4.015], [6.022, 2.833, -4.015], [2.007, 8.5, -4.015], [2.007, 2.833, -4.015], [8.029, 9.911, -4.015], [8.029, 4.245, -4.015], [4.015, 9.911, -4.015], [4.015, 4.245, -4.015], [8.029, 0.0, -2.007], [6.022, 7.089, -2.007], [8.029, 5.667, -2.007], [6.022, 1.422, -2.007], [4.015, 0.0, -2.007], [2.007, 7.089, -2.007], [4.015, 5.667, -2.007], [2.007, 1.422, -2.007], [6.022, 8.5, 0.0], [6.022, 2.833, 0.0], [2.007, 8.5, 0.0], [2.007, 2.833, 0.0], [8.029, 9.911, 0.0], [8.029, 4.245, 0.0], [4.015, 9.911, 0.0], [4.015, 4.245, 0.0], [8.029, 0.0, 2.007], [6.022, 7.089, 2.007], [8.029, 5.667, 2.007], [6.022, 1.422, 2.007], [4.015, 0.0, 2.007], [2.007, 7.089, 2.007], [4.015, 5.667, 2.007], [2.007, 1.422, 2.007], [6.022, 8.5, 4.015], [6.022, 2.833, 4.015], [2.007, 8.5, 4.015], [2.007, 2.833, 4.015], [8.029, 9.911, 4.015], [8.029, 4.245, 4.015], [4.015, 9.911, 4.015], [4.015, 4.245, 4.015], [8.029, 0.0, 6.022], [6.022, 7.089, 6.022], [8.029, 5.667, 6.022], [6.022, 1.422, 6.022], [4.015, 0.0, 6.022], [2.007, 7.089, 6.022], [4.015, 5.667, 6.022], [2.007, 1.422, 6.022], [0.005, 9.894, 8.024], [4.002, 9.894, 8.024], [4.012, 4.244, 8.039], [8.024, 4.244, 8.04], [6.018, 2.837, 8.018], [2.003, 2.842, 8.021], [6.018, 8.495, 8.027], [2.003, 8.478, 8.036], [0.006, 11.334, 10.001], [3.997, 11.333, 10.001], [4.017, 5.669, 10.034], [8.015, 5.667, 10.035], [6.016, 1.375, 9.982], [2.002, 1.438, 10.033], [6.017, 7.082, 10.069], [2.001, 7.058, 10.083], [6.013, 8.661, 11.938], [1.998, 8.621, 11.963], [6.018, 2.742, 11.972], [3.995, 10.022, 12.048], [0.002, 10.023, 12.048], [1.999, 2.855, 12.027], [4.064, 4.286, 12.094], [7.97, 4.288, 12.097], [5.995, 5.349, 14.011], [6.009, 1.461, 14.16], [1.995, 1.565, 14.178], [6.014, 7.881, 14.304], [1.994, 8.065, 14.365], [0.045, 11.034, 14.531], [3.947, 11.031, 14.531], [7.952, 3.409, 14.643], [4.061, 3.404, 14.647], [0.114, 6.617, 15.232], [3.874, 6.63, 15.234], [6.002, 8.89, 16.899], [5.999, 5.241, 16.937], [1.986, 8.928, 16.928], [6.001, 1.45, 16.925], [1.987, 1.48, 16.926], [1.986, 5.22, 16.989], [4.004, 10.844, 17.379], [8.003, 10.845, 17.38], [8.004, 3.339, 17.484], [4.0, 3.338, 17.485], [8.01, 7.109, 17.726], [3.993, 7.109, 17.727], [8.01, 9.065, 19.201], [3.994, 9.065, 19.2], [8.004, 1.413, 19.109], [3.998, 1.412, 19.11], [8.009, 5.155, 19.22], [3.993, 5.154, 19.22], [6.002, 10.904, 19.754], [1.987, 10.913, 19.751], [6.001, 3.283, 19.762], [1.986, 3.274, 19.767], [6.002, 7.099, 19.786], [1.987, 7.099, 19.796], [8.004, 8.987, 22.079], [3.991, 8.987, 22.078], [8.004, 1.41, 22.054], [3.991, 1.41, 22.055], [8.004, 5.194, 22.078], [3.991, 5.194, 22.078], [5.999, 10.864, 22.651], [1.984, 10.864, 22.649], [5.999, 3.299, 22.648], [1.984, 3.299, 22.648], [5.999, 7.097, 22.66], [1.984, 7.096, 22.662], [5.995, 8.985, 24.344], [1.981, 8.986, 24.342], [5.996, 1.409, 24.321], [1.981, 1.409, 24.32], [5.995, 5.201, 24.318], [1.981, 5.2, 24.319], [3.988, 10.859, 24.928], [8.004, 10.859, 24.928], [3.988, 3.3, 24.889], [8.003, 3.3, 24.889], [3.988, 7.103, 24.914], [8.003, 7.103, 24.914]]}, "structure_relaxed_in_r2scan": {"lattice_angstrom": [[8.029, 0.0, 0.0], [0.0, 11.333, 0.0], [3.977, 4.013, 46.62]], "species": ["Sc", "Sc", "Sc", "Sc", "Sc", "Sc", "Ga", "Ga", "Ga", "Ga", "Ga", "Ga", "Ga", "Ga", "Ga", "Ga", "Ga", "Ga", "Sc", "Sc", "Sc", "Sc", "Sc", "Sc", "Ga", "Ga", "Ga", "Ga", "Sc", "Sc", "As", "As", "As", "As", "As", "As", "Al", "Al", "As", "As", "Al", "Al", "As", "As", "Ga", "Ga", "As", "As", "Ga", "Ga", "Al", "Al", "Al", "Al", "As", "As", "As", "As", "Ga", "As", "Ga", "As", "Ga", "As", "Ga", "As", "Al", "Al", "Al", "Al", "As", "As", "As", "As", "Ga", "As", "Ga", "As", "Ga", "As", "Ga", "As", "Al", "Al", "Al", "Al", "As", "As", "As", "As", "Ga", "As", "Ga", "As", "Ga", "As", "Ga", "As", "Al", "Al", "Al", "Al", "As", "As", "As", "As", "Ga", "As", "Ga", "As", "Ga", "As", "Ga", "As", "As", "As", "As", "As", "Al", "Al", "Al", "Al", "Ga", "Ga", "Ga", "Ga", "As", "As", "As", "As", "Al", "Al", "Al", "As", "As", "Al", "As", "As", "Ga", "As", "As", "As", "As", "Sc", "Sc", "Sc", "Sc", "Ga", "Ga", "Sc", "Sc", "Sc", "Sc", "Sc", "Sc", "Ga", "Ga", "Ga", "Ga", "Ga", "Ga", "Ga", "Ga", "Ga", "Ga", "Ga", "Ga", "Sc", "Sc", "Sc", "Sc", "Sc", "Sc", "Sc", "Sc", "Sc", "Sc", "Sc", "Sc", "Ga", "Ga", "Ga", "Ga", "Ga", "Ga", "Ga", "Ga", "Ga", "Ga", "Ga", "Ga", "Sc", "Sc", "Sc", "Sc", "Sc", "Sc"], "cartesian_positions_angstrom": [[6.034, 1.186, -19.484], [2.019, 1.186, -19.483], [6.034, 8.743, -19.449], [2.02, 8.744, -19.449], [6.034, 5.016, -19.395], [2.02, 5.015, -19.394], [8.041, 10.607, -18.895], [4.027, 10.607, -18.895], [8.042, 3.109, -18.891], [4.027, 3.109, -18.891], [4.027, 6.88, -18.796], [8.042, 6.88, -18.796], [8.042, 1.187, -17.363], [4.027, 1.187, -17.364], [8.041, 8.781, -17.196], [4.026, 8.781, -17.196], [4.028, 4.96, -17.129], [8.042, 4.96, -17.129], [6.034, 3.007, -16.618], [2.02, 3.007, -16.617], [6.034, 6.92, -16.574], [2.019, 6.92, -16.574], [2.019, 10.717, -16.583], [6.034, 10.717, -16.583], [8.04, 0.422, -14.732], [4.026, 0.422, -14.732], [4.023, 5.461, -14.476], [8.038, 5.461, -14.476], [4.024, 8.859, -14.428], [0.009, 8.859, -14.428], [6.032, 1.787, -14.234], [2.018, 1.786, -14.234], [2.016, 7.106, -13.869], [6.03, 7.105, -13.869], [8.036, 4.307, -12.178], [4.021, 4.307, -12.178], [2.013, 2.886, -12.086], [6.028, 2.886, -12.086], [4.021, 9.996, -12.052], [0.006, 9.996, -12.052], [6.028, 8.545, -11.85], [2.014, 8.545, -11.85], [2.011, 1.461, -10.068], [6.026, 1.461, -10.068], [8.034, 5.649, -10.1], [4.019, 5.649, -10.1], [2.011, 7.046, -9.962], [6.026, 7.046, -9.962], [8.033, 11.384, -10.029], [4.018, 11.384, -10.029], [2.009, 2.838, -8.033], [6.024, 2.838, -8.033], [2.01, 8.512, -8.012], [6.024, 8.512, -8.012], [8.031, 4.248, -8.052], [4.017, 4.248, -8.052], [8.032, 9.931, -8.037], [4.017, 9.931, -8.037], [8.029, 0.0, -6.022], [6.022, 7.089, -6.022], [8.029, 5.667, -6.022], [6.022, 1.422, -6.022], [4.015, 0.0, -6.022], [2.007, 7.089, -6.022], [4.015, 5.667, -6.022], [2.007, 1.422, -6.022], [6.022, 8.5, -4.015], [6.022, 2.833, -4.015], [2.007, 8.5, -4.015], [2.007, 2.833, -4.015], [8.029, 9.911, -4.015], [8.029, 4.245, -4.015], [4.015, 9.911, -4.015], [4.015, 4.245, -4.015], [8.029, 0.0, -2.007], [6.022, 7.089, -2.007], [8.029, 5.667, -2.007], [6.022, 1.422, -2.007], [4.015, 0.0, -2.007], [2.007, 7.089, -2.007], [4.015, 5.667, -2.007], [2.007, 1.422, -2.007], [6.022, 8.5, 0.0], [6.022, 2.833, 0.0], [2.007, 8.5, 0.0], [2.007, 2.833, 0.0], [8.029, 9.911, 0.0], [8.029, 4.245, 0.0], [4.015, 9.911, 0.0], [4.015, 4.245, 0.0], [8.029, 0.0, 2.007], [6.022, 7.089, 2.007], [8.029, 5.667, 2.007], [6.022, 1.422, 2.007], [4.015, 0.0, 2.007], [2.007, 7.089, 2.007], [4.015, 5.667, 2.007], [2.007, 1.422, 2.007], [6.022, 8.5, 4.015], [6.022, 2.833, 4.015], [2.007, 8.5, 4.015], [2.007, 2.833, 4.015], [8.029, 9.911, 4.015], [8.029, 4.245, 4.015], [4.015, 9.911, 4.015], [4.015, 4.245, 4.015], [8.029, 0.0, 6.022], [6.022, 7.089, 6.022], [8.029, 5.667, 6.022], [6.022, 1.422, 6.022], [4.015, 0.0, 6.022], [2.007, 7.089, 6.022], [4.015, 5.667, 6.022], [2.007, 1.422, 6.022], [0.009, 9.905, 8.019], [3.999, 9.905, 8.019], [4.014, 4.259, 8.035], [8.023, 4.259, 8.035], [6.018, 2.848, 8.022], [2.004, 2.851, 8.031], [6.019, 8.502, 8.039], [2.004, 8.474, 8.051], [0.013, 11.351, 10.004], [3.99, 11.35, 10.004], [4.02, 5.674, 10.047], [8.01, 5.672, 10.048], [6.016, 1.382, 9.97], [2.002, 1.466, 10.044], [6.016, 7.097, 10.073], [2.0, 7.063, 10.093], [6.012, 8.673, 11.962], [1.997, 8.632, 11.988], [6.015, 2.732, 11.977], [3.995, 10.023, 12.018], [-0.0, 10.023, 12.017], [1.996, 2.885, 12.062], [4.083, 4.279, 12.091], [7.946, 4.281, 12.093], [5.99, 5.326, 14.01], [6.006, 1.477, 14.144], [1.989, 1.544, 14.159], [6.009, 7.909, 14.325], [1.99, 8.045, 14.372], [0.024, 11.034, 14.545], [3.956, 11.035, 14.545], [7.996, 3.386, 14.688], [4.011, 3.379, 14.691], [0.1, 6.596, 15.194], [3.881, 6.607, 15.2], [6.0, 8.909, 16.888], [6.0, 5.236, 16.943], [1.986, 8.931, 16.917], [6.001, 1.45, 16.899], [1.986, 1.492, 16.914], [1.985, 5.21, 16.964], [3.993, 10.853, 17.378], [8.008, 10.853, 17.377], [7.989, 3.327, 17.505], [4.011, 3.327, 17.505], [8.006, 7.095, 17.698], [3.996, 7.095, 17.701], [8.009, 9.054, 19.183], [3.991, 9.055, 19.184], [8.002, 1.399, 19.108], [3.998, 1.4, 19.109], [8.002, 5.156, 19.22], [3.997, 5.156, 19.22], [6.0, 10.902, 19.777], [1.985, 10.914, 19.775], [6.0, 3.258, 19.786], [1.985, 3.262, 19.781], [6.0, 7.104, 19.806], [1.984, 7.087, 19.805], [8.004, 8.98, 22.046], [3.99, 8.979, 22.046], [8.004, 1.411, 22.048], [3.991, 1.411, 22.048], [8.002, 5.195, 22.05], [3.992, 5.196, 22.05], [5.997, 10.862, 22.649], [1.982, 10.864, 22.647], [5.997, 3.298, 22.633], [1.982, 3.298, 22.629], [5.997, 7.097, 22.657], [1.982, 7.095, 22.654], [5.997, 8.983, 24.331], [1.982, 8.983, 24.329], [5.997, 1.41, 24.313], [1.982, 1.411, 24.313], [5.997, 5.198, 24.298], [1.983, 5.196, 24.296], [3.989, 10.844, 24.927], [8.005, 10.844, 24.928], [3.99, 3.311, 24.893], [8.004, 3.311, 24.893], [3.989, 7.101, 24.909], [8.005, 7.101, 24.909]]}}, {"contact_face": "(010)", "contact_strains_percent": [3.8, -6.7], "area_angstrom2": 91.0, "formula": "Al28As61Ga54Sc31", "electron_barrier_eV": 0.56, "hole_barrier_eV": 1.18, "interface_energy_J_per_m2": 0.03, "rough_electron_barriers_at_the_semiconductors_upper_and_lower_faces_from_the_field_in_its_middle_eV": [0.78, 0.34], "k_mesh": [4, 2, 1], "largest_force_eV_per_angstrom": 0.051, "relaxation_settled": true, "thickest_mixed_layer_angstrom": 2.0, "contact_atoms": 55, "contact_atoms_over_3.6_angstrom_from_the_semiconductors": 29, "structure_from_the_learned_potential": {"lattice_angstrom": [[8.029, 0.0, 0.0], [0.0, 11.333, 0.0], [1.71, 5.039, 41.728]], "species": ["Ga", "Ga", "Ga", "Ga", "Ga", "Ga", "Sc", "Sc", "Sc", "Sc", "Sc", "Sc", "Ga", "Ga", "Ga", "Sc", "Sc", "Sc", "As", "As", "As", "As", "Sc", "As", "Al", "Al", "As", "Al", "Al", "As", "As", "As", "As", "As", "As", "Ga", "Ga", "Ga", "Ga", "Al", "Al", "Al", "Al", "As", "As", "As", "As", "Ga", "As", "Ga", "As", "Ga", "As", "Ga", "As", "Al", "Al", "Al", "Al", "As", "As", "As", "As", "Ga", "As", "Ga", "As", "Ga", "As", "Ga", "As", "Al", "Al", "Al", "Al", "As", "As", "As", "As", "Ga", "As", "Ga", "As", "Ga", "As", "Ga", "As", "Al", "Al", "Al", "Al", "As", "As", "As", "As", "Ga", "As", "Ga", "As", "Ga", "As", "Ga", "As", "As", "As", "As", "As", "Al", "Al", "Al", "Al", "Ga", "Ga", "Ga", "Ga", "As", "As", "As", "As", "As", "Al", "As", "Al", "Al", "As", "Al", "As", "Sc", "As", "Sc", "As", "As", "As", "Sc", "Ga", "Ga", "Ga", "As", "Sc", "Sc", "Sc", "Sc", "Sc", "Sc", "Ga", "Ga", "Ga", "Ga", "Ga", "Ga", "Ga", "Ga", "Ga", "Ga", "Ga", "Ga", "Sc", "Sc", "Sc", "Sc", "Sc", "Sc", "Sc", "Sc", "Sc", "Sc", "Sc", "Sc", "Ga", "Ga", "Ga", "Ga", "Ga", "Ga"], "cartesian_positions_angstrom": [[7.984, 7.157, -17.608], [3.994, 7.189, -17.593], [7.976, 10.974, -17.496], [3.996, 3.41, -17.468], [8.001, 3.416, -17.448], [3.973, 10.912, -17.334], [1.98, 1.549, -16.814], [5.995, 1.54, -16.819], [6.023, 9.014, -16.833], [1.999, 5.314, -16.8], [1.888, 9.051, -16.73], [5.991, 5.283, -16.68], [-0.008, 6.583, -15.085], [4.006, 6.515, -15.077], [0.214, 11.101, -14.7], [4.194, 3.443, -14.622], [7.875, 3.406, -14.607], [3.921, 11.096, -14.486], [2.042, 7.84, -14.35], [5.967, 8.032, -14.367], [2.045, 1.704, -14.142], [6.042, 1.393, -14.106], [6.043, 5.756, -13.002], [0.071, 10.118, -12.191], [1.989, 8.596, -12.026], [2.024, 2.819, -11.978], [3.951, 10.052, -12.031], [6.042, 8.847, -12.003], [6.035, 2.671, -11.963], [4.054, 4.218, -12.01], [8.018, 4.21, -12.004], [6.04, 7.083, -10.204], [2.001, 7.092, -10.087], [2.014, 1.431, -9.984], [6.026, 1.349, -9.954], [0.028, 11.333, -10.064], [3.995, 5.674, -10.001], [0.031, 5.658, -9.99], [3.995, 11.33, -9.974], [6.031, 8.489, -8.052], [2.004, 8.479, -8.026], [6.024, 2.826, -8.01], [2.008, 2.852, -8.0], [0.012, 9.896, -8.066], [4.009, 9.876, -8.02], [4.026, 4.248, -8.024], [8.02, 4.242, -8.015], [8.029, 0.0, -6.022], [6.022, 7.089, -6.022], [8.029, 5.667, -6.022], [6.022, 1.422, -6.022], [4.015, 0.0, -6.022], [2.007, 7.089, -6.022], [4.015, 5.667, -6.022], [2.007, 1.422, -6.022], [6.022, 8.5, -4.015], [6.022, 2.833, -4.015], [2.007, 8.5, -4.015], [2.007, 2.833, -4.015], [8.029, 9.911, -4.015], [8.029, 4.245, -4.015], [4.015, 9.911, -4.015], [4.015, 4.245, -4.015], [8.029, 0.0, -2.007], [6.022, 7.089, -2.007], [8.029, 5.667, -2.007], [6.022, 1.422, -2.007], [4.015, 0.0, -2.007], [2.007, 7.089, -2.007], [4.015, 5.667, -2.007], [2.007, 1.422, -2.007], [6.022, 8.5, 0.0], [6.022, 2.833, 0.0], [2.007, 8.5, 0.0], [2.007, 2.833, 0.0], [8.029, 9.911, 0.0], [8.029, 4.245, 0.0], [4.015, 9.911, 0.0], [4.015, 4.245, 0.0], [8.029, 0.0, 2.007], [6.022, 7.089, 2.007], [8.029, 5.667, 2.007], [6.022, 1.422, 2.007], [4.015, 0.0, 2.007], [2.007, 7.089, 2.007], [4.015, 5.667, 2.007], [2.007, 1.422, 2.007], [6.022, 8.5, 4.015], [6.022, 2.833, 4.015], [2.007, 8.5, 4.015], [2.007, 2.833, 4.015], [8.029, 9.911, 4.015], [8.029, 4.245, 4.015], [4.015, 9.911, 4.015], [4.015, 4.245, 4.015], [8.029, 0.0, 6.022], [6.022, 7.089, 6.022], [8.029, 5.667, 6.022], [6.022, 1.422, 6.022], [4.015, 0.0, 6.022], [2.007, 7.089, 6.022], [4.015, 5.667, 6.022], [2.007, 1.422, 6.022], [3.992, 9.899, 7.99], [-0.008, 4.234, 8.014], [0.011, 9.903, 8.05], [4.024, 4.236, 8.054], [6.014, 8.518, 8.02], [6.026, 2.817, 8.015], [2.005, 8.481, 8.028], [2.004, 2.824, 8.063], [7.978, 5.688, 9.973], [3.98, 11.289, 9.99], [4.059, 5.685, 10.046], [8.024, 11.299, 10.084], [6.005, 1.347, 9.98], [2.002, 7.033, 10.017], [6.024, 7.173, 10.069], [1.991, 1.417, 10.148], [7.944, 4.372, 11.99], [6.076, 2.789, 11.923], [3.972, 9.947, 12.017], [1.971, 3.095, 12.004], [2.037, 8.368, 12.048], [4.113, 4.323, 12.114], [5.985, 8.604, 12.1], [0.084, 9.95, 12.203], [2.247, 11.323, 13.455], [5.89, 1.223, 13.907], [7.702, 5.764, 14.288], [1.834, 7.226, 14.23], [5.86, 7.548, 14.264], [1.592, 2.501, 14.459], [4.171, 3.194, 14.495], [7.804, 11.019, 14.806], [3.918, 6.112, 14.946], [7.158, 3.066, 15.167], [3.654, 10.288, 15.487], [1.828, 8.463, 16.614], [1.806, 4.577, 16.593], [5.58, 0.815, 16.628], [1.761, 0.834, 16.668], [5.558, 8.525, 16.665], [5.677, 4.707, 16.868], [7.658, 10.29, 17.384], [7.755, 6.509, 17.369], [3.766, 2.745, 17.468], [3.701, 6.592, 17.585], [7.656, 2.65, 17.599], [3.655, 10.376, 17.854], [1.704, 2.794, 19.014], [1.598, 10.33, 19.11], [1.662, 6.498, 19.044], [5.687, 2.772, 19.141], [5.738, 10.319, 19.113], [5.74, 6.531, 19.084], [7.697, 0.876, 19.773], [7.709, 8.4, 19.686], [7.706, 4.64, 19.768], [3.676, 0.948, 19.81], [3.677, 8.38, 19.79], [3.696, 4.659, 19.768], [1.683, 2.78, 21.978], [1.67, 10.271, 21.948], [1.668, 6.54, 21.989], [5.682, 2.768, 21.995], [5.696, 10.281, 21.948], [5.703, 6.539, 21.994], [7.699, 0.831, 22.6], [7.703, 8.429, 22.63], [7.659, 4.642, 22.658], [3.683, 0.833, 22.632], [3.688, 8.424, 22.641], [3.707, 4.649, 22.683]]}, "structure_relaxed_in_r2scan": {"lattice_angstrom": [[8.029, 0.0, 0.0], [0.0, 11.333, 0.0], [1.695, 5.047, 41.704]], "species": ["Ga", "Ga", "Ga", "Ga", "Ga", "Ga", "Sc", "Sc", "Sc", "Sc", "Sc", "Sc", "Ga", "Ga", "Ga", "Sc", "Sc", "Sc", "As", "As", "As", "As", "Sc", "As", "Al", "Al", "As", "Al", "Al", "As", "As", "As", "As", "As", "As", "Ga", "Ga", "Ga", "Ga", "Al", "Al", "Al", "Al", "As", "As", "As", "As", "Ga", "As", "Ga", "As", "Ga", "As", "Ga", "As", "Al", "Al", "Al", "Al", "As", "As", "As", "As", "Ga", "As", "Ga", "As", "Ga", "As", "Ga", "As", "Al", "Al", "Al", "Al", "As", "As", "As", "As", "Ga", "As", "Ga", "As", "Ga", "As", "Ga", "As", "Al", "Al", "Al", "Al", "As", "As", "As", "As", "Ga", "As", "Ga", "As", "Ga", "As", "Ga", "As", "As", "As", "As", "As", "Al", "Al", "Al", "Al", "Ga", "Ga", "Ga", "Ga", "As", "As", "As", "As", "As", "Al", "As", "Al", "Al", "As", "Al", "As", "Sc", "As", "Sc", "As", "As", "As", "Sc", "Ga", "Ga", "Ga", "As", "Sc", "Sc", "Sc", "Sc", "Sc", "Sc", "Ga", "Ga", "Ga", "Ga", "Ga", "Ga", "Ga", "Ga", "Ga", "Ga", "Ga", "Ga", "Sc", "Sc", "Sc", "Sc", "Sc", "Sc", "Sc", "Sc", "Sc", "Sc", "Sc", "Sc", "Ga", "Ga", "Ga", "Ga", "Ga", "Ga"], "cartesian_positions_angstrom": [[7.99, 7.162, -17.571], [4.002, 7.179, -17.558], [8.0, 10.945, -17.486], [3.993, 3.412, -17.48], [7.992, 3.406, -17.47], [3.986, 10.924, -17.325], [1.958, 1.555, -16.837], [6.008, 1.526, -16.816], [6.025, 9.04, -16.819], [1.987, 5.291, -16.812], [1.94, 9.024, -16.698], [5.99, 5.254, -16.742], [-0.05, 6.485, -15.055], [4.026, 6.412, -15.042], [0.849, 10.696, -14.694], [4.164, 3.454, -14.634], [7.807, 3.406, -14.616], [3.882, 11.117, -14.493], [2.022, 7.691, -14.329], [5.955, 7.992, -14.364], [1.988, 1.752, -14.159], [5.975, 1.419, -14.117], [6.013, 5.703, -13.016], [0.072, 10.088, -12.2], [1.988, 8.564, -12.034], [1.991, 2.836, -11.996], [3.94, 10.03, -12.012], [6.031, 8.828, -12.04], [5.973, 2.71, -12.032], [3.993, 4.252, -11.987], [7.994, 4.215, -11.975], [6.029, 7.126, -10.17], [1.986, 7.095, -10.066], [2.006, 1.447, -9.999], [6.017, 1.38, -10.001], [0.023, 11.347, -10.094], [3.995, 5.704, -9.998], [0.0, 5.675, -9.99], [3.99, 11.346, -9.993], [6.028, 8.506, -8.048], [1.995, 8.496, -8.03], [6.019, 2.826, -8.031], [2.005, 2.862, -8.014], [0.003, 9.922, -8.066], [4.006, 9.899, -8.02], [4.027, 4.262, -8.023], [8.011, 4.252, -8.012], [8.029, 0.0, -6.022], [6.022, 7.089, -6.022], [8.029, 5.667, -6.022], [6.022, 1.422, -6.022], [4.015, 0.0, -6.022], [2.007, 7.089, -6.022], [4.015, 5.667, -6.022], [2.007, 1.422, -6.022], [6.022, 8.5, -4.015], [6.022, 2.833, -4.015], [2.007, 8.5, -4.015], [2.007, 2.833, -4.015], [8.029, 9.911, -4.015], [8.029, 4.245, -4.015], [4.015, 9.911, -4.015], [4.015, 4.245, -4.015], [8.029, 0.0, -2.007], [6.022, 7.089, -2.007], [8.029, 5.667, -2.007], [6.022, 1.422, -2.007], [4.015, 0.0, -2.007], [2.007, 7.089, -2.007], [4.015, 5.667, -2.007], [2.007, 1.422, -2.007], [6.022, 8.5, 0.0], [6.022, 2.833, 0.0], [2.007, 8.5, 0.0], [2.007, 2.833, 0.0], [8.029, 9.911, 0.0], [8.029, 4.245, 0.0], [4.015, 9.911, 0.0], [4.015, 4.245, 0.0], [8.029, 0.0, 2.007], [6.022, 7.089, 2.007], [8.029, 5.667, 2.007], [6.022, 1.422, 2.007], [4.015, 0.0, 2.007], [2.007, 7.089, 2.007], [4.015, 5.667, 2.007], [2.007, 1.422, 2.007], [6.022, 8.5, 4.015], [6.022, 2.833, 4.015], [2.007, 8.5, 4.015], [2.007, 2.833, 4.015], [8.029, 9.911, 4.015], [8.029, 4.245, 4.015], [4.015, 9.911, 4.015], [4.015, 4.245, 4.015], [8.029, 0.0, 6.022], [6.022, 7.089, 6.022], [8.029, 5.667, 6.022], [6.022, 1.422, 6.022], [4.015, 0.0, 6.022], [2.007, 7.089, 6.022], [4.015, 5.667, 6.022], [2.007, 1.422, 6.022], [3.995, 9.916, 7.996], [-0.014, 4.245, 8.009], [0.022, 9.91, 8.04], [4.03, 4.239, 8.043], [6.018, 8.53, 8.022], [6.028, 2.81, 8.035], [2.015, 8.483, 8.04], [2.001, 2.841, 8.063], [7.982, 5.702, 9.977], [3.96, 11.301, 10.011], [4.071, 5.686, 10.037], [8.057, 11.288, 10.091], [6.017, 1.325, 9.993], [2.013, 7.03, 10.024], [6.024, 7.18, 10.058], [1.989, 1.453, 10.141], [7.932, 4.378, 11.988], [6.096, 2.766, 11.94], [3.942, 9.958, 12.027], [1.976, 3.124, 12.021], [2.043, 8.339, 12.086], [4.129, 4.309, 12.097], [5.982, 8.65, 12.063], [0.094, 9.916, 12.176], [2.148, 11.324, 13.459], [5.951, 1.218, 13.939], [7.624, 5.796, 14.316], [1.9, 7.063, 14.23], [5.861, 7.633, 14.225], [1.628, 2.526, 14.457], [4.213, 3.182, 14.498], [7.797, 11.014, 14.904], [4.051, 6.06, 14.937], [7.215, 3.084, 15.164], [3.622, 10.315, 15.45], [1.809, 8.463, 16.582], [1.784, 4.634, 16.584], [5.562, 0.834, 16.649], [1.785, 0.86, 16.668], [5.562, 8.534, 16.658], [5.688, 4.675, 16.902], [7.635, 10.31, 17.402], [7.727, 6.531, 17.365], [3.742, 2.766, 17.461], [3.708, 6.601, 17.566], [7.683, 2.688, 17.594], [3.64, 10.354, 17.829], [1.69, 2.773, 19.03], [1.594, 10.352, 19.091], [1.66, 6.5, 19.01], [5.694, 2.744, 19.119], [5.722, 10.336, 19.101], [5.727, 6.554, 19.066], [7.701, 0.869, 19.795], [7.71, 8.423, 19.697], [7.686, 4.666, 19.79], [3.674, 0.945, 19.817], [3.664, 8.394, 19.794], [3.699, 4.645, 19.766], [1.678, 2.753, 21.948], [1.645, 10.297, 21.905], [1.67, 6.553, 21.956], [5.676, 2.786, 21.979], [5.689, 10.308, 21.907], [5.687, 6.518, 21.974], [7.687, 0.848, 22.613], [7.684, 8.423, 22.595], [7.671, 4.645, 22.638], [3.675, 0.843, 22.636], [3.678, 8.452, 22.605], [3.691, 4.648, 22.67]]}}, {"contact_face": "(110)", "contact_strains_percent": [3.7, 3.6], "area_angstrom2": 68.3, "formula": "Al19As43Ga38Sc24", "electron_barrier_eV": 0.82, "hole_barrier_eV": 0.92, "interface_energy_J_per_m2": 0.12, "rough_electron_barriers_at_the_semiconductors_upper_and_lower_faces_from_the_field_in_its_middle_eV": [0.7, 0.93], "k_mesh": [4, 4, 1], "largest_force_eV_per_angstrom": 0.071, "relaxation_settled": true, "thickest_mixed_layer_angstrom": 1.1, "contact_atoms": 42, "contact_atoms_over_3.6_angstrom_from_the_semiconductors": 23, "structure_from_the_learned_potential": {"lattice_angstrom": [[4.015, 5.667, 0.0], [-8.029, 5.667, 0.0], [-3.729, 1.252, 39.966]], "species": ["Ga", "Ga", "Ga", "Ga", "Ga", "Ga", "Sc", "Sc", "Sc", "As", "Sc", "Sc", "As", "Sc", "As", "Ga", "Ga", "As", "As", "Al", "Al", "Al", "As", "As", "As", "Ga", "As", "Ga", "Ga", "Al", "Al", "Al", "As", "As", "As", "Ga", "As", "Ga", "As", "Ga", "As", "Al", "Al", "Al", "As", "As", "As", "Ga", "As", "Ga", "As", "Ga", "As", "Al", "Al", "Al", "As", "As", "As", "Ga", "As", "Ga", "As", "Ga", "As", "Al", "Al", "Al", "As", "As", "As", "Ga", "As", "Ga", "As", "Ga", "As", "As", "As", "As", "Al", "Al", "Al", "Ga", "Ga", "As", "Ga", "As", "As", "Al", "As", "As", "As", "Sc", "Sc", "Sc", "As", "Sc", "Sc", "Sc", "Ga", "Ga", "Ga", "Ga", "Ga", "Ga", "Sc", "Sc", "Sc", "Sc", "Sc", "Sc", "Ga", "Ga", "Ga", "Ga", "Ga", "Ga", "Sc", "Sc", "Sc", "Sc", "Sc", "Sc"], "cartesian_positions_angstrom": [[0.157, 6.887, -17.721], [1.552, 3.097, -17.707], [-5.179, 4.945, -17.639], [-1.899, 8.204, -17.219], [-7.233, 6.411, -17.056], [-0.638, 4.506, -16.91], [2.069, 5.686, -16.282], [-3.214, 3.409, -15.963], [-3.961, 6.832, -15.993], [-5.264, 9.019, -15.417], [0.168, 2.678, -14.805], [-3.086, 10.471, -14.764], [-1.629, 8.321, -14.557], [-0.658, 5.96, -14.47], [1.856, 7.178, -14.159], [-3.858, 5.25, -13.891], [-5.688, 7.006, -13.79], [-0.075, 4.312, -12.299], [-4.01, 10.075, -12.159], [-1.986, 2.746, -12.026], [-2.069, 8.608, -12.01], [-6.014, 8.655, -11.974], [-3.976, 4.166, -11.77], [-2.005, 7.074, -10.087], [2.034, 7.016, -10.035], [-0.005, 5.636, -10.121], [-6.026, 7.156, -10.011], [-3.956, 11.324, -10.055], [-4.028, 5.73, -9.919], [-2.014, 2.81, -8.045], [-2.001, 8.491, -8.04], [-6.023, 8.528, -8.001], [-0.018, 4.243, -8.073], [-3.997, 9.909, -8.038], [-4.014, 4.234, -7.992], [-4.015, 5.667, -6.022], [-2.007, 7.089, -6.022], [4.015, 5.667, -6.022], [-6.022, 7.089, -6.022], [0.0, 5.667, -6.022], [-2.007, 1.422, -6.022], [-2.007, 8.5, -4.015], [2.007, 2.833, -4.015], [-2.007, 2.833, -4.015], [-4.015, 4.245, -4.015], [-4.015, 9.911, -4.015], [0.0, 4.245, -4.015], [-4.015, 5.667, -2.007], [-2.007, 7.089, -2.007], [4.015, 5.667, -2.007], [-6.022, 7.089, -2.007], [0.0, 5.667, -2.007], [-2.007, 1.422, -2.007], [-2.007, 8.5, 0.0], [-6.022, 8.5, 0.0], [-2.007, 2.833, 0.0], [-4.015, 4.245, 0.0], [-4.015, 9.911, 0.0], [0.0, 4.245, 0.0], [-4.015, 5.667, 2.007], [-2.007, 7.089, 2.007], [4.015, 5.667, 2.007], [-6.022, 7.089, 2.007], [0.0, 5.667, 2.007], [-2.007, 1.422, 2.007], [-2.007, 8.5, 4.015], [-6.022, 8.5, 4.015], [-2.007, 2.833, 4.015], [-4.015, 4.245, 4.015], [-4.015, 9.911, 4.015], [0.0, 4.245, 4.015], [-4.015, 5.667, 6.022], [-2.007, 7.089, 6.022], [4.015, 5.667, 6.022], [-6.022, 7.089, 6.022], [0.0, 5.667, 6.022], [-2.007, 1.422, 6.022], [-4.021, 4.267, 7.99], [-4.029, 9.841, 8.016], [0.023, 4.234, 8.043], [-2.001, 2.861, 7.98], [-1.991, 8.497, 8.043], [-6.039, 8.418, 8.128], [-3.968, 5.812, 9.876], [-0.092, 5.806, 9.913], [2.088, 7.016, 9.917], [-3.955, 11.187, 10.04], [-2.029, 7.27, 10.151], [-6.078, 7.088, 10.298], [-1.83, 3.044, 11.625], [-3.91, 4.232, 11.699], [-4.118, 9.751, 12.136], [-0.214, 4.806, 12.253], [1.571, 2.93, 12.61], [-0.805, 7.492, 12.653], [-5.854, 5.208, 13.011], [-2.293, 2.032, 13.812], [-2.535, 4.64, 14.044], [3.195, 5.696, 14.182], [-3.672, 8.142, 14.29], [-6.37, 7.105, 14.991], [-1.044, 9.137, 15.09], [0.417, 5.126, 15.082], [-1.651, 6.71, 15.559], [-0.469, 2.792, 15.706], [-3.054, 10.369, 15.909], [2.335, 3.761, 16.655], [0.962, 7.629, 16.577], [-4.364, 5.696, 16.661], [-2.22, 8.48, 17.769], [0.375, 1.043, 17.716], [-0.99, 4.804, 17.649], [-4.889, 7.621, 18.677], [1.745, 5.749, 18.644], [-3.54, 3.852, 18.725], [-5.688, 5.22, 19.272], [0.978, 3.358, 19.276], [-0.333, 7.092, 19.329], [-4.321, 9.992, 20.219], [-1.626, 2.374, 20.283], [-2.969, 6.197, 20.322], [-0.868, 9.122, 21.336], [-6.24, 7.091, 21.274], [0.429, 5.259, 21.427]]}, "structure_relaxed_in_r2scan": {"lattice_angstrom": [[4.015, 5.667, 0.0], [-8.029, 5.667, 0.0], [-3.727, 1.293, 39.945]], "species": ["Ga", "Ga", "Ga", "Ga", "Ga", "Ga", "Sc", "Sc", "Sc", "As", "Sc", "Sc", "As", "Sc", "As", "Ga", "Ga", "As", "As", "Al", "Al", "Al", "As", "As", "As", "Ga", "As", "Ga", "Ga", "Al", "Al", "Al", "As", "As", "As", "Ga", "As", "Ga", "As", "Ga", "As", "Al", "Al", "Al", "As", "As", "As", "Ga", "As", "Ga", "As", "Ga", "As", "Al", "Al", "Al", "As", "As", "As", "Ga", "As", "Ga", "As", "Ga", "As", "Al", "Al", "Al", "As", "As", "As", "Ga", "As", "Ga", "As", "Ga", "As", "As", "As", "As", "Al", "Al", "Al", "Ga", "Ga", "As", "Ga", "As", "As", "Al", "As", "As", "As", "Sc", "Sc", "Sc", "As", "Sc", "Sc", "Sc", "Ga", "Ga", "Ga", "Ga", "Ga", "Ga", "Sc", "Sc", "Sc", "Sc", "Sc", "Sc", "Ga", "Ga", "Ga", "Ga", "Ga", "Ga", "Sc", "Sc", "Sc", "Sc", "Sc", "Sc"], "cartesian_positions_angstrom": [[0.166, 6.849, -17.736], [1.545, 3.064, -17.683], [-5.209, 4.885, -17.6], [-1.9, 8.139, -17.202], [-7.265, 6.361, -17.091], [-0.625, 4.458, -16.923], [2.096, 5.689, -16.273], [-3.252, 3.415, -15.932], [-4.038, 6.833, -16.039], [-5.247, 9.042, -15.378], [0.17, 2.647, -14.831], [-3.051, 10.437, -14.76], [-1.744, 8.215, -14.516], [-0.627, 5.938, -14.547], [1.833, 7.208, -14.145], [-3.738, 5.4, -13.848], [-5.662, 7.006, -13.788], [-0.085, 4.318, -12.29], [-4.015, 10.098, -12.151], [-2.001, 2.772, -12.02], [-2.076, 8.641, -12.012], [-6.021, 8.658, -11.983], [-3.982, 4.189, -11.786], [-1.996, 7.098, -10.086], [2.021, 7.025, -10.032], [-0.012, 5.637, -10.121], [-6.025, 7.163, -10.005], [-3.962, 11.342, -10.05], [-4.021, 5.743, -9.939], [-2.016, 2.817, -8.047], [-2.0, 8.498, -8.045], [-6.023, 8.531, -8.004], [-0.019, 4.251, -8.062], [-3.998, 9.921, -8.034], [-4.013, 4.252, -7.999], [-4.015, 5.667, -6.022], [-2.007, 7.089, -6.022], [4.015, 5.667, -6.022], [-6.022, 7.089, -6.022], [0.0, 5.667, -6.022], [-2.007, 1.422, -6.022], [-2.007, 8.5, -4.015], [2.007, 2.833, -4.015], [-2.007, 2.833, -4.015], [-4.015, 4.245, -4.015], [-4.015, 9.911, -4.015], [0.0, 4.245, -4.015], [-4.015, 5.667, -2.007], [-2.007, 7.089, -2.007], [4.015, 5.667, -2.007], [-6.022, 7.089, -2.007], [0.0, 5.667, -2.007], [-2.007, 1.422, -2.007], [-2.007, 8.5, 0.0], [-6.022, 8.5, 0.0], [-2.007, 2.833, 0.0], [-4.015, 4.245, 0.0], [-4.015, 9.911, 0.0], [0.0, 4.245, 0.0], [-4.015, 5.667, 2.007], [-2.007, 7.089, 2.007], [4.015, 5.667, 2.007], [-6.022, 7.089, 2.007], [0.0, 5.667, 2.007], [-2.007, 1.422, 2.007], [-2.007, 8.5, 4.015], [-6.022, 8.5, 4.015], [-2.007, 2.833, 4.015], [-4.015, 4.245, 4.015], [-4.015, 9.911, 4.015], [0.0, 4.245, 4.015], [-4.015, 5.667, 6.022], [-2.007, 7.089, 6.022], [4.015, 5.667, 6.022], [-6.022, 7.089, 6.022], [0.0, 5.667, 6.022], [-2.007, 1.422, 6.022], [-4.018, 4.279, 7.993], [-4.031, 9.847, 8.008], [0.025, 4.239, 8.035], [-2.002, 2.863, 7.989], [-1.988, 8.503, 8.045], [-6.042, 8.419, 8.134], [-3.975, 5.836, 9.893], [-0.08, 5.81, 9.913], [2.099, 7.015, 9.917], [-3.945, 11.188, 10.047], [-2.013, 7.274, 10.141], [-6.084, 7.115, 10.3], [-1.846, 3.018, 11.652], [-3.908, 4.244, 11.691], [-4.113, 9.771, 12.128], [-0.237, 4.821, 12.255], [1.548, 2.969, 12.675], [-0.841, 7.543, 12.701], [-5.856, 5.184, 13.064], [-2.326, 1.998, 13.816], [-2.54, 4.636, 14.061], [3.211, 5.693, 14.213], [-3.685, 8.162, 14.33], [-6.35, 7.105, 14.997], [-1.043, 9.113, 15.086], [0.416, 5.086, 15.022], [-1.665, 6.69, 15.559], [-0.486, 2.748, 15.711], [-3.018, 10.379, 15.925], [2.311, 3.767, 16.634], [0.959, 7.585, 16.561], [-4.353, 5.694, 16.668], [-2.223, 8.456, 17.753], [0.384, 1.038, 17.729], [-0.984, 4.794, 17.614], [-4.885, 7.625, 18.653], [1.759, 5.741, 18.64], [-3.534, 3.842, 18.687], [-5.686, 5.216, 19.284], [1.0, 3.357, 19.273], [-0.311, 7.082, 19.256], [-4.309, 9.998, 20.196], [-1.601, 2.371, 20.294], [-2.952, 6.192, 20.283], [-0.839, 9.082, 21.297], [-6.239, 7.107, 21.255], [0.424, 5.282, 21.379]]}}], "notes_on_the_results": {"notes": ["in 2 of its 4 cells the two crystals have mixed, so the interface isn't abrupt: the barrier there is that of the mixed layer found, and not of the contact's own crystal and face, and the interface energy includes the heat of that reaction, as far as this thin cell and short search let it go", "the search could add or remove atoms at the chemical potentials given, as if from a reservoir, and the interface energy includes what that gained; had the two crystals been their only source, with pure elements left over or the alloy's proportions shifted, the same cells would give 0.45 J/m², or less if those elements reacted in turn"]}, "run_times": ["structure search with the learned potential PET-MAD, 6 runs (83 to 197 atoms): 336 to 1,030 s each on 16 vCPUs (AMD EPYC).", "r²SCAN relaxation in our DFT code, 3 runs (83 to 174 atoms): 130 to 1,225 s each on 16 vCPUs (Intel Xeon).", "r²SCAN single point in our DFT code (83 atoms): 322 s on 16 vCPUs (AMD EPYC).", "r²SCAN relaxation in our DFT code (197 atoms): 236 s on 60 vCPUs (Intel Xeon).", "r²SCAN single point in our DFT code, 2 runs (174 to 197 atoms): 109 to 220 s each on 60 vCPUs (AMD EPYC, Intel Xeon).", "r²SCAN single point in our DFT code (124 atoms): 286 s on 16 vCPUs (AMD EPYC)."]}